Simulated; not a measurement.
{"formula": "MnAl2O4", "space_group": "Fd-3m", "property": "the elastic constants, and the bulk, shear and Young's moduli", "method": {"name": "small strains, starting from the crystal as relaxed in BLYP", "program": "our DFT code", "run_in": "BLYP", "as_run": ["Our DFT code strained the relaxed crystal, in BLYP."], "in_general": "The cell is strained slightly along each independent direction, its atoms are relaxed, and the elastic constants are read from the stresses, in the ground state's own method and magnetic order. The moduli are Hill's means for a dense polycrystal at 0 K. They say how a perfect crystal gives at first, and nothing of when it yields or breaks. Our DFT code, VASP or ABINIT gives the forces and stresses, and our own scripts fit the constants to them. Outside our DFT code they also relax the atoms, and they correct VASP's stress for its cutoff."}, "notes": ["Our DFT code strained the relaxed crystal, in BLYP."], "values": {"bulk_modulus_in_GPa": 172, "shear_modulus_in_GPa": 78, "Young's_modulus_in_GPa": 203}, "structure": {"origin_choice": 2, "cell": {"a": 8.327}, "sites": [["Mn", "8a", 0.125, 0.125, 0.125], ["Al", "16d", 0.5, 0.5, 0.5], ["O", "32e", 0.2663, 0.2663, 0.2663]], "relaxed_in": "BLYP", "starting_structure": "a calculated one from the Materials Project"}, "notes_on_the_results": {"notes": ["Elastic constants in GPa (atoms relaxed under strains of about 1%): C₁₁ = 247, C₁₂ = 135, C₄₄ = 97.2.", "A polycrystal, by Hill's mean: bulk modulus 172 GPa, shear modulus 77.9 GPa, Young's modulus 203 GPa, Poisson's ratio 0.30."]}, "run_times": {"this_calculation": ["Our DFT code, BLYP relaxation in a fixed cell for the elastic constants, 2 runs (14 atoms, 5×5×5 k-mesh, spin-polarised, 3 steps): 14 to 25 s each on 16 vCPUs.", "Our DFT code, BLYP relaxation in a fixed cell for the elastic constants (14 atoms, 5×5×5 k-mesh, spin-polarised, 3 steps): 8 s on 4 vCPUs (AMD EPYC).", "Together these used 11 vCPU-minutes."]}}